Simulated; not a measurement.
{"case": "O as an interstitial at the interface of Si₀.₇₅Ge₀.₂₅ on Si(001)", "method": "The results below are calculated by density functional theory, and not measured. Each follows the name of its functional. The learned potential PET-MAD relaxed 178 starting structures. From its lowest, the roomiest holes and displacements of the best, r²SCAN in our DFT code (PAW, 500 eV, Gaussian smearing of 0.1 eV) relaxed 32 to 0.02 eV/Å on a shifted 3×3 k-mesh, and gave the listed sites' values on 7×7. The cell keeps the clean superlattice's size. HSE06, also in our DFT code, ran on the whole cell at r²SCAN's structures. Its value is its difference from r²SCAN on 3×3, added to r²SCAN's. Taking that on 2×2 instead moves the energies and shifts that are given by up to 0.01 eV. Band edges are the bulk crystal's in the same functional, placed in the cell by the potential at its atoms. For the lower density, only each region's lowest site, and any undistorted rival of a distorted one, were relaxed again by r²SCAN in a wider cell, with spin where they had it and values on 4×4. The meshes leave a change of under about 0.03 eV between the densities unresolved. A site has spin only where a moment is given. Nothing has spin–orbit coupling.", "check_against_measurements": "Eight partition energies, of B, P and As between Si or Ge and SiGe and of Be and Zn at junctions on GaAs and InP, were compared with values worked out from measured concentrations, after scaling to the measured alloy where that differed. r²SCAN had the preferred side right in all eight and missed them by 0.05 eV (root mean square), and HSE06 by 0.07 eV, against 0.12 eV for guessing no preference. Arsenic was tested only against Ge, and the values on Si are means over two ordered alloys, of which that with 25% Ge gave P no preference. No measurement tested the segregation energies to the interface itself, the shifts, the offsets, any interstitial, any other dopant or host, or any other sort of junction.", "numerical_checks": "In 13 cases at such junctions, r²SCAN single points in VASP came within 0.02 eV of our DFT code's for one segregation energy each and any shift, and a finer k-mesh moved those by up to 0.02 eV. A longer search found no lower site for that energy. In eight more, with Li, Na, Cu, Br, Tl, Pb, Sc and Cd, r²SCAN in VASP came within 0.03 eV.", "limits": "This is one ordered interface at 0 K, with one dopant atom in each cell. It has no steps, dislocations, vacancies, clusters or second phases, which can dominate a real sample, and nothing tests whether so much of the dopant would dissolve.", "interface": "Calculated figures here are r²SCAN's, unless another method is named. The cell is a coherent (001) superlattice of 27 Å of Si and 28 Å of Si₀.₇₅Ge₀.₂₅, in the diamond structure, at r²SCAN's lattice constant of Si (a = 5.444 Å). The Si₀.₇₅Ge₀.₂₅ is compressed by 0.9% in the plane. The Si₀.₇₅Ge₀.₂₅ is an ordered stand-in for the random alloy, in which every atom has one Ge and three Si neighbours. Its planes come in pairs, alternately of pure Si and half Ge, and it ends at both faces in one plane of pure Si. The atoms and the period were relaxed in r²SCAN from the ideal lattice's sites. No intermixed or stepped interface was tried, and there are no dislocations.", "definitions": "The segregation energy is that of the cell with O on the lowest site found at the interface, less that with it on the lowest found in one side's interior, both as an interstitial. It is negative where the dopant prefers the interface, which reaches from about 2.7 Å under the boundary to 2.8 Å over it. The boundary is the height at which Si, below, meets Si₀.₇₅Ge₀.₂₅. The energies in sites count from that lowest site at the interface. Every cell is neutral and has one dopant, so in an interior too the dopants form a sheet. Its carriers can pass to the other side, 1 to 2 nm away, so that reference isn't a bulk crystal's at a set Fermi level. The shift is the rise that the dopant gives to the bands of Si₀.₇₅Ge₀.₂₅ against those of Si, from the electrostatic potential at each side's deep atoms, followed along its slope to the boundary. Only one of the cell's two interfaces is doped. An offset is the edge of Si₀.₇₅Ge₀.₂₅ less that of Si. O was also tried in place of Ge or Si, with DFT only where the potential put that near the lowest. Sites that replace different atoms are compared at the chemical potentials that the crystals Si and Si₃Ge set.", "warnings": ["The alloy is one ordered arrangement. In r²SCAN two such alloys on Si departed from a steady trend with Ge by about 0.1 eV in the conduction offset and 0.06 eV in donors' energies, so smaller values needn't have a random alloy's sign.", "Some of these results are doubtful; see the notes after them."], "dopant_density_in_1e14_per_cm2": 1.69, "segregation_energy_eV": {"from the interior of Si": {"r2SCAN": -0.05, "HSE06": -0.05}, "from the interior of Si₀.₇₅Ge₀.₂₅": {"r2SCAN": 0.03, "HSE06": 0.02}}, "band_offset_shift_eV": {"r2SCAN": 0.07, "HSE06": 0.08}, "lowest_site_at_the_interface": {"relaxed_in": "r2SCAN", "place": "the interface", "sort": "as an interstitial", "height_over_the_boundary_A": -2.3, "neighbours": "2 Si at 1.62 to 1.63 Å"}, "partition_energy_eV": {"inside Si₀.₇₅Ge₀.₂₅ less inside Si": {"r2SCAN": -0.07, "HSE06": -0.07}}, "band_offsets_eV": {"r2SCAN": {"clean": {"valence": 0.17, "conduction": -0.06}, "doped": {"valence": 0.24, "conduction": 0.01}}, "HSE06": {"clean": {"valence": 0.2, "conduction": -0.05}, "doped": {"valence": 0.28, "conduction": 0.03}}}, "at_a_lower_density_in_r2SCAN": {"dopant_density_in_1e14_per_cm2": 0.84, "segregation_energy_eV": {"from the interior of Si": -0.04, "from the interior of Si₀.₇₅Ge₀.₂₅": 0.02}, "band_offset_shift_eV": 0.02, "neighbours_at_the_interface": "2 Si at 1.61 Å"}, "sites": [{"relaxed_in": "r2SCAN", "place": "the interior of Si", "sort": "as an interstitial", "height_over_the_boundary_A": -14.5, "neighbours": "2 Si at 1.62 to 1.63 Å", "counts_as_the_interface": false, "energy_eV": {"r2SCAN": 0.05}}, {"relaxed_in": "r2SCAN", "place": "the interior of Si", "sort": "as an interstitial", "height_over_the_boundary_A": -14.0, "neighbours": "2 Si at 1.62 to 1.63 Å", "counts_as_the_interface": false, "energy_eV": {"r2SCAN": 0.05, "HSE06": 0.05}}, {"relaxed_in": "r2SCAN", "place": "the interface", "sort": "as an interstitial", "height_over_the_boundary_A": -2.3, "neighbours": "2 Si at 1.62 to 1.63 Å", "counts_as_the_interface": true, "energy_eV": {"r2SCAN": 0.0, "HSE06": 0.0}, "band_offset_shift_eV": {"r2SCAN": 0.07, "HSE06": 0.08}}, {"relaxed_in": "r2SCAN", "place": "the interface", "sort": "as an interstitial", "height_over_the_boundary_A": -0.9, "neighbours": "2 Si at 1.62 to 1.63 Å", "counts_as_the_interface": true, "energy_eV": {"r2SCAN": 0.01}, "band_offset_shift_eV": {"r2SCAN": 0.06}}, {"relaxed_in": "r2SCAN", "place": "the interface", "sort": "as an interstitial", "height_over_the_boundary_A": -0.4, "neighbours": "2 Si at 1.62 Å", "counts_as_the_interface": true, "energy_eV": {"r2SCAN": 0.01}, "band_offset_shift_eV": {"r2SCAN": -0.07}}, {"relaxed_in": "r2SCAN", "place": "the interface", "sort": "as an interstitial", "height_over_the_boundary_A": 0.4, "neighbours": "2 Si at 1.62 to 1.63 Å", "counts_as_the_interface": true, "energy_eV": {"r2SCAN": 0.01, "HSE06": 0.01}, "band_offset_shift_eV": {"r2SCAN": 0.06, "HSE06": 0.07}}, {"relaxed_in": "r2SCAN", "place": "the interior of Si₀.₇₅Ge₀.₂₅", "sort": "as an interstitial", "height_over_the_boundary_A": 13.4, "neighbours": "2 Si at 1.62 to 1.63 Å", "counts_as_the_interface": false, "energy_eV": {"r2SCAN": -0.03}}, {"relaxed_in": "r2SCAN", "place": "the interior of Si₀.₇₅Ge₀.₂₅", "sort": "as an interstitial", "height_over_the_boundary_A": 14.2, "neighbours": "2 Si at 1.62 to 1.63 Å", "counts_as_the_interface": false, "energy_eV": {"r2SCAN": -0.03, "HSE06": -0.02}}], "change_in_an_electrons_potential_energy": {"about": "In r²SCAN, with the dopant on that lowest site: the median over the other atoms in slices of 4 Å, against the deep atoms of Si.", "height_over_the_boundary_A": [-26, -22, -18, -14, -10, -6, -2, 2, 6, 10, 15, 18, 21, 26], "eV": [0.01, 0.01, 0.01, 0.0, -0.01, -0.02, -0.02, 0.03, 0.03, 0.03, 0.03, 0.03, 0.02, 0.02]}, "structures": {"about": "Cartesian positions in Å, both relaxed in r²SCAN. The doped one has the lowest site at the interface, and began from PET-MAD's relaxed structure. Atoms count from 1.", "cell": [[7.6995, 0.0, 0.0], [0.0, 7.6995, 0.0], [0.0, 0.0, 54.8742]], "boundary_z": 27.24, "clean": ["Si 3.846 1.933 0.700", "Si -0.004 5.783 0.701", "Si 3.846 5.768 0.700", "Si -0.004 1.918 0.701", "Si 0.004 0.001 2.069", "Si 3.854 3.850 2.068", "Si 3.840 0.001 2.056", "Si -0.010 3.850 2.056", "Si 1.925 0.001 3.429", "Si 5.775 3.850 3.429", "Si 5.769 0.001 3.417", "Si 1.920 3.850 3.417", "Si 1.923 1.928 4.784", "Si 5.772 5.778 4.784", "Si 1.923 5.772 4.784", "Si 5.773 1.923 4.784", "Si 3.848 1.926 6.145", "Si -0.002 5.776 6.145", "Si 3.848 5.774 6.145", "Si -0.002 1.924 6.145", "Si -0.001 0.000 7.507", "Si 3.849 3.850 7.507", "Si 3.847 0.000 7.505", "Si -0.003 3.850 7.505", "Si 1.924 0.000 8.868", "Si 5.773 3.850 8.868", "Si 5.773 0.000 8.866", "Si 1.923 3.850 8.866", "Si 1.923 1.925 10.228", "Si 5.774 5.775 10.228", "Si 1.924 5.774 10.228", "Si 5.773 1.925 10.228", "Si 3.849 1.925 11.589", "Si -0.001 5.775 11.589", "Si 3.849 5.774 11.589", "Si -0.001 1.925 11.589", "Si -0.001 0.000 12.950", "Si 3.849 3.850 12.950", "Si 3.849 0.000 12.950", "Si -0.001 3.850 12.950", "Si 1.924 0.000 14.311", "Si 5.774 3.850 14.311", "Si 5.774 0.000 14.311", "Si 1.924 3.850 14.311", "Si 1.925 1.925 15.672", "Si 5.774 5.775 15.672", "Si 1.924 5.775 15.672", "Si 5.774 1.925 15.671", "Si 3.850 1.925 17.033", "Si 0.000 5.774 17.033", "Si 3.849 5.775 17.033", "Si 0.000 1.926 17.032", "Si 0.000 0.000 18.393", "Si 3.849 3.850 18.392", "Si 3.850 0.000 18.395", "Si 0.001 3.850 18.394", "Si 1.924 0.001 19.754", "Si 5.774 3.850 19.753", "Si 5.776 0.000 19.755", "Si 1.926 3.850 19.755", "Si 1.926 1.924 21.116", "Si 5.776 5.774 21.115", "Si 1.926 5.776 21.115", "Si 5.775 1.927 21.115", "Si 3.851 1.923 22.476", "Si 0.001 5.772 22.476", "Si 3.851 5.778 22.476", "Si 0.001 1.928 22.476", "Si -0.001 0.001 23.831", "Si 3.849 3.851 23.831", "Si 3.854 0.001 23.844", "Si 0.005 3.851 23.844", "Si 1.919 0.001 25.192", "Si 5.769 3.850 25.192", "Si 5.784 0.001 25.205", "Si 1.934 3.850 25.205", "Si 1.928 1.918 26.560", "Si 5.777 5.768 26.560", "Si 1.928 5.782 26.560", "Si 5.777 1.933 26.560", "Si 3.853 1.898 27.918", "Si 0.003 5.748 27.918", "Si 3.853 5.802 27.918", "Si 0.003 1.952 27.918", "Ge -0.027 0.001 29.292", "Ge 3.822 3.850 29.292", "Si 3.879 0.001 29.307", "Si 0.029 3.850 29.307", "Ge 1.944 0.000 30.704", "Ge 5.794 3.849 30.704", "Si 5.760 0.000 30.717", "Si 1.910 3.850 30.717", "Si 1.927 1.941 32.093", "Si 5.776 5.791 32.093", "Si 1.927 5.758 32.093", "Si 5.776 1.908 32.093", "Si 3.851 1.904 33.449", "Si 0.002 5.754 33.448", "Si 3.851 5.795 33.448", "Si 0.002 1.945 33.448", "Ge -0.022 0.000 34.829", "Ge 3.828 3.850 34.829", "Si 3.871 0.000 34.832", "Si 0.022 3.849 34.832", "Ge 1.947 -0.001 36.241", "Ge 5.796 3.849 36.241", "Si 5.756 -0.001 36.242", "Si 1.907 3.849 36.242", "Si 1.925 1.943 37.624", "Si 5.775 5.793 37.624", "Si 1.925 5.755 37.624", "Si 5.775 1.905 37.624", "Si 3.850 1.905 38.979", "Si 0.000 5.754 38.980", "Si 3.850 5.794 38.980", "Si 0.000 1.944 38.980", "Ge -0.022 0.000 40.361", "Ge 3.828 3.849 40.361", "Si 3.869 0.000 40.362", "Si 0.018 3.849 40.363", "Ge 1.946 0.000 41.774", "Ge 5.795 3.850 41.773", "Si 5.754 -0.001 41.772", "Si 1.904 3.850 41.772", "Si 1.923 1.944 43.155", "Si 5.773 5.794 43.155", "Si 1.923 5.755 43.155", "Si 5.773 1.905 43.155", "Si 3.848 1.905 44.511", "Si -0.002 5.756 44.510", "Si 3.848 5.793 44.510", "Si -0.002 1.943 44.511", "Ge -0.023 -0.001 45.893", "Ge 3.827 3.850 45.893", "Si 3.866 -0.001 45.892", "Si 0.017 3.850 45.892", "Ge 1.945 0.000 47.306", "Ge 5.795 3.850 47.306", "Si 5.752 0.000 47.302", "Si 1.901 3.849 47.302", "Si 1.922 1.945 48.687", "Si 5.772 5.795 48.686", "Si 1.922 5.754 48.686", "Si 5.772 1.904 48.686", "Si 3.847 1.909 50.042", "Si -0.003 5.758 50.042", "Si 3.847 5.791 50.042", "Si -0.003 1.941 50.041", "Ge -0.020 0.000 51.430", "Ge 3.830 3.850 51.430", "Si 3.864 0.000 51.417", "Si 0.014 3.850 51.418", "Ge 1.952 0.001 52.843", "Ge 5.801 3.850 52.842", "Si 5.745 0.000 52.828", "Si 1.895 3.850 52.828", "Si 1.921 1.952 54.216", "Si 5.771 5.802 54.217", "Si 1.921 5.748 54.217", "Si 5.771 1.899 54.217"], "doped": ["Si 3.819 1.924 0.635", "Si -0.030 5.774 0.635", "Si 3.819 5.759 0.635", "Si -0.030 1.910 0.635", "Si -0.030 -0.008 2.000", "Si 3.820 3.842 2.000", "Si 3.806 -0.008 1.987", "Si -0.044 3.842 1.987", "Si 1.889 -0.008 3.359", "Si 5.738 3.842 3.359", "Si 5.732 -0.008 3.346", "Si 1.882 3.842 3.345", "Si 1.878 1.920 4.710", "Si 5.728 5.769 4.711", "Si 1.878 5.763 4.710", "Si 5.728 1.914 4.711", "Si 3.801 1.918 6.069", "Si -0.049 5.767 6.069", "Si 3.801 5.765 6.069", "Si -0.049 1.916 6.069", "Si -0.055 -0.008 7.428", "Si 3.795 3.841 7.429", "Si 3.792 -0.008 7.425", "Si -0.057 3.841 7.427", "Si 1.867 -0.008 8.786", "Si 5.717 3.841 8.787", "Si 5.715 -0.008 8.783", "Si 1.867 3.841 8.786", "Si 1.860 1.916 10.145", "Si 5.709 5.768 10.143", "Si 1.860 5.766 10.145", "Si 5.709 1.915 10.144", "Si 3.783 1.915 11.504", "Si -0.068 5.768 11.501", "Si 3.783 5.767 11.503", "Si -0.068 1.915 11.502", "Si -0.074 -0.009 12.863", "Si 3.775 3.841 12.860", "Si 3.777 -0.009 12.864", "Si -0.077 3.841 12.857", "Si 1.849 -0.009 14.222", "Si 5.698 3.841 14.219", "Si 5.700 -0.009 14.223", "Si 1.844 3.841 14.213", "Si 1.839 1.921 15.575", "Si 5.693 5.763 15.580", "Si 1.839 5.761 15.575", "Si 5.693 1.918 15.580", "Si 3.761 1.922 16.932", "Si -0.084 5.762 16.940", "Si 3.761 5.759 16.932", "Si -0.084 1.919 16.940", "Si -0.097 -0.009 18.293", "Si 3.766 3.840 18.302", "Si 3.739 -0.009 18.275", "Si -0.081 3.840 18.307", "Si 1.826 -0.010 19.652", "Si 5.690 3.840 19.664", "Si 5.656 -0.009 19.622", "Si 1.845 3.840 19.669", "Si 1.830 1.908 21.022", "Si 5.663 5.787 20.998", "Si 1.830 5.772 21.022", "Si 5.664 1.894 21.000", "Si 3.755 1.894 22.387", "Si -0.114 5.800 22.354", "Si 3.755 5.785 22.387", "Si -0.112 1.881 22.356", "Si -0.026 -0.010 23.782", "Si 3.681 3.839 23.707", "Si 3.828 -0.010 23.777", "Si -0.401 3.841 23.617", "Si 1.931 -0.009 25.154", "Si 5.527 3.839 25.105", "Si 5.764 -0.010 25.146", "Si 2.149 3.842 25.417", "Si 2.074 1.840 26.622", "Si 5.809 5.748 26.488", "Si 2.075 5.842 26.623", "Si 5.809 1.932 26.488", "Si 3.977 1.845 27.964", "Si 0.061 5.727 27.850", "Si 3.979 5.839 27.965", "Si 0.061 1.955 27.851", "Ge 0.014 -0.009 29.228", "Ge 3.890 3.842 29.275", "Si 3.992 -0.007 29.378", "Si 0.081 3.841 29.260", "Ge 1.986 -0.008 30.666", "Ge 5.862 3.842 30.683", "Si 5.869 -0.007 30.746", "Si 1.962 3.842 30.678", "Si 1.975 1.934 32.058", "Si 5.850 5.771 32.088", "Si 1.975 5.750 32.058", "Si 5.851 1.913 32.088", "Si 3.903 1.896 33.413", "Si 0.068 5.738 33.438", "Si 3.903 5.787 33.413", "Si 0.068 1.947 33.439", "Ge 0.030 -0.008 34.804", "Ge 3.872 3.842 34.795", "Si 3.917 -0.008 34.797", "Si 0.080 3.842 34.824", "Ge 1.996 -0.008 36.212", "Ge 5.838 3.842 36.209", "Si 5.801 -0.008 36.208", "Si 1.962 3.842 36.224", "Si 1.968 1.933 37.596", "Si 5.812 5.786 37.589", "Si 1.968 5.751 37.597", "Si 5.812 1.898 37.589", "Si 3.889 1.896 38.949", "Si 0.036 5.748 38.943", "Si 3.889 5.788 38.949", "Si 0.036 1.936 38.943", "Ge 0.006 -0.008 40.323", "Ge 3.858 3.842 40.325", "Si 3.900 -0.008 40.330", "Si 0.047 3.842 40.323", "Ge 1.971 -0.008 41.734", "Ge 5.823 3.842 41.734", "Si 5.782 -0.008 41.736", "Si 1.930 3.842 41.732", "Si 1.942 1.937 43.113", "Si 5.793 5.786 43.114", "Si 1.942 5.747 43.113", "Si 5.793 1.898 43.114", "Si 3.864 1.899 44.466", "Si 0.015 5.748 44.467", "Si 3.864 5.785 44.466", "Si 0.015 1.936 44.467", "Ge -0.014 -0.008 45.847", "Ge 3.835 3.842 45.846", "Si 3.875 -0.008 45.844", "Si 0.026 3.842 45.846", "Ge 1.952 -0.008 47.256", "Ge 5.801 3.842 47.256", "Si 5.757 -0.008 47.252", "Si 1.908 3.842 47.253", "Si 1.920 1.937 48.634", "Si 5.769 5.787 48.634", "Si 1.920 5.746 48.634", "Si 5.769 1.896 48.634", "Si 3.842 1.901 49.987", "Si -0.008 5.751 49.987", "Si 3.842 5.783 49.987", "Si -0.008 1.933 49.987", "Ge -0.034 -0.008 51.373", "Ge 3.816 3.842 51.373", "Si 3.850 -0.008 51.360", "Si 0.000 3.842 51.360", "Ge 1.936 -0.008 52.782", "Ge 5.786 3.842 52.782", "Si 5.729 -0.008 52.767", "Si 1.879 3.842 52.767", "Si 1.897 1.944 54.153", "Si 5.747 5.793 54.153", "Si 1.897 5.740 54.153", "Si 5.747 1.890 54.153", "O 0.614 3.848 24.888"]}, "notes_on_the_results": {"warnings": ["In r²SCAN a site at the interface is only 0.01 eV over the interface's lowest and gives a shift of −0.07 eV, so the shift hangs on which is taken.", "The lowest site is interstitial or distorted, so its shift may be mostly its own dipole's, which a like site that points the other way would reverse."]}, "run_times": ["r²SCAN relaxation in our DFT code, 37 runs (160 to 321 atoms): 84 to 863 s each on 16 vCPUs (AMD EPYC).", "search of the dopant's sites with the learned potential PET-MAD (160 atoms): 347 s on 16 vCPUs (Intel Xeon).", "r²SCAN single point in our DFT code, 19 runs (160 to 161 atoms): 25 to 408 s each on 16 vCPUs (AMD EPYC, Intel Xeon).", "run in our DFT code that needed a larger machine (160 atoms): 154 s on 16 vCPUs (AMD EPYC).", "HSE06 single point in our DFT code (160 atoms): 221 s on 60 vCPUs (Intel Xeon).", "HSE06 single point in our DFT code, 4 runs (161 atoms): 135 to 183 s each on 32 vCPUs (AMD EPYC).", "HSE06 single point in our DFT code, 5 runs (160 to 161 atoms): 79 to 130 s each on 16 vCPUs (AMD EPYC).", "r²SCAN single point in our DFT code (320 atoms): 322 s on 60 vCPUs (Intel Xeon).", "r²SCAN single point in our DFT code, 3 runs (321 atoms): 329 to 354 s each on 32 vCPUs (AMD EPYC).", "r²SCAN band edges of a bulk crystal in our DFT code, 4 runs (2 to 8 atoms): 4 to 18 s each on 16 vCPUs (AMD EPYC).", "HSE06 band edges of a bulk crystal in our DFT code, 2 runs (2 to 8 atoms): 6 to 17 s each on 16 vCPUs (AMD EPYC)."]}